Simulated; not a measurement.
{"formula": "Y2Co3Si", "space_group": "R-3m", "property": "optical response and colour of a metal", "method": {"name": "r²SCAN", "program": "dft", "known_error": "In our tests on 21 metals, its reflectance near 633 nm missed the measured one by 4 percentage points in the median, but by 19 to 28 in copper, TiN and AuAl₂, and in an earlier test by 38 in VN."}, "notes": ["The spectrum is that of independent particles, without local fields or spin–orbit coupling. The free electrons' damping isn't calculated, but taken as 0.1 eV. The transitions between bands are smeared by 0.1 eV, and their lifetimes, which would smooth peaks and dips, are left out.", "A reflectance is a flat surface's at normal incidence, and the colour is that of its mirror reflection in daylight. They and ε are means over polarisations. The film is free-standing and has that mean ε, and the sunlight is AM1.5G. The sphere is far smaller than the wavelength, and a value for a range is a mean over photon energy.", "These are the figures of the magnetic order that is given, and can change much with that order. The plasma energy and colour can be far off if the moments are false.", "The lowest plasmon is taken as the first energy at which ε₁ rises through zero with an ε₂ under 2, or under 5 if that zero is sharp. The strongest peak of energy loss can lie far higher. Over 8 eV ε₁ often grazes zero, so the plasmon can be many eV wide, and another zero could have counted. Its energy hasn't been tested against measurement.", "The remaining notes are on the crystal's structure and ground state.", "r²SCAN puts the magnetic metals Cr, Fe and Co too low in energy beside many of their compounds, so one that has been made can seem unstable, most of all where that element is among its competing phases.", "r²SCAN can give a metal moments that are too large, or that the real one lacks, and can choose the wrong order."], "caution": "The crystal's structure or ground state is in some doubt; see the notes after the results.", "values": {"unscreened_plasma_energy_of_free_electrons_eV": 3.19, "least_unscreened_plasma_energy_over_polarisations_eV": 2.74, "polarisation_of_plasmon_and_onset": "along c", "lowest_plasmon_eV": 15.83, "interband_onset_eV": null, "reflectance_percent": {"450 nm": 51, "550 nm": 52, "633 nm": 57, "650 nm": 58}, "permittivity_at_633_nm": {"ε1": -2.4, "ε2": 18}, "interband_ε2": {"0.5 eV": 64, "0.75 eV": 58, "1 eV": 47, "1.25 eV": 33, "1.5 eV": 25, "2 eV": 18, "3 eV": 13, "5 eV": 7.4}, "plasmonic_quality_−ε1/ε2_at_633_nm": 0.13, "colour_CIELAB": {"L*": 77, "a*": 3, "b*": 2, "C*": 3}, "sunlight_absorbed_by_an_opaque_piece_percent": 41, "daylight_through_a_10_nm_film_percent": 26, "width_of_hyperbolic_range_eV": 0.0, "absorption_of_a_small_sphere_in_water_um2_per_um3": {"400 to 700 nm": 16, "700 to 1350 nm": 4.5}, "mean_interband_ε2_from_800_to_2500_nm": 45}, "structure": {"cell": {"a": 5.164, "c": 12.172}, "sites": [["Y", "6c", 0, 0, 0.3785], ["Co", "9d", 0.5, 0, 0.5], ["Si", "3a", 0, 0, 0]], "relaxed_in": "r²SCAN", "starting_structure": "a calculated one from the Materials Project"}, "ground_state": {"method": "r²SCAN", "program": "dft", "energy_above_hull_meV_per_atom": 119, "magnetic_order": "ferromagnetic", "kind_of_order_is_decided_in_this_method": false}, "notes_on_the_results": {"notes": ["The free electrons' plasma energy is 3.19 eV (2.7 across c and 3.9 along c). The plasmon is given for light polarised along c, where the crystal conducts best. That polarisation's ε₁ first rises through zero at 0.40 eV, but with an ε₂ of 99 that is too damped to count as a plasmon. The lowest zero that is sharp, or has little loss, is the plasmon at 15.83 eV.", "For light polarised along c, the ε₂ of the transitions between bands is already over 1 at 0.3 eV, the lowest energy that is looked at, so no onset is given. A clear window, in which it stays under 1 just above the plasmon, is looked for only where the plasmon lies under 5 eV.", "At 633 nm, by axis, ε is 0.79 + 20i across c and −8.9 + 14i along c. Depending on the polarisation, it reflects 53% across c and 63% along c, a contrast of 10 points.", "The absorption of a small sphere of it in water has no strong, clear peak between 0.5 and 5 eV, but rises to 65 μm² per μm³ by 5 eV. The sphere's plasmon needs ε₁ near −3.5 and a small ε₂.", "From 0.70 eV to 2.61 eV, ε₁ is negative for one polarisation and positive for another, and that is the widest of several such stretches. But to count as hyperbolic it has to be larger in size than ε₂ in both, and no such range is 0.05 eV wide. Within that stretch it comes nearest at 1.00 eV, where ε is 6.2 + 35i across c and −22 + 74i along c.", "The remaining notes are on the crystal's structure and ground state.", "Another structure of this formula, one built by analogy with a form of Sc₂Co₃Si, in space group P6_3/mmc, lies 31 meV per atom below the crystal.", "The magnetic order is undecided, since the lowest states are too close to rank with confidence."]}, "run_times": {"this_property": ["r²SCAN single point with independent-particle optics (6 atoms, 1,024 k-points, 96 bands, k·p interpolation between the k-points, spin-polarised): 5.0 min on 4 vCPUs (Intel Xeon)."]}}